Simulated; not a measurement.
{"formula": "FePd2Se6", "space_group": "C2/m", "property": "electric field gradients and quadrupole couplings", "method": {"name": "r²SCAN+rVV10", "program": "dft", "known_error": "These runs use the DFT code's usual PAW data, as the ground state did."}, "notes": ["The gradients are for atoms at rest. Vzz is the tensor's principal value of largest size. A site's number counts its element's sites in the structure's order.", "The gradients are those of the magnetic state, whose order, uneven filling of the orbitals or slight distortion can give a site a gradient or an asymmetry that the structure's symmetry forbids. Where it makes a site's atoms differ, the largest is given.", "The remaining notes are on the crystal's structure and ground state.", "Without a U, r²SCAN+rVV10 can turn an insulating sulfide or selenide with moments into a metal, as r²SCAN did GaV₄S₈ in our tests, though most such metals had no gap in HSE06 either.", "r²SCAN+rVV10 can give a metal moments that are too large, or that the real one lacks, and can choose the wrong order."], "caution": "Some of these results are doubtful; see the notes after them.", "structure": {"cell": {"a": 11.399, "b": 3.633, "c": 11.806, "beta": 128.32}, "sites": [["Fe", "2a", 0, 0, 0], ["Pd", "4i", 0.3353, 0, 0.6691], ["Se", "4i", 0.0901, 0, 0.4205], ["Se", "4i", 0.2388, 0, 0.24], ["Se", "4i", 0.4213, 0, 0.0783]], "relaxed_in": "r²SCAN+rVV10", "starting_structure": "a calculated one from the Alexandria database"}, "values": {"sites": {"Fe": {"Vzz_1e21_V_per_m2": -9.53, "asymmetry": 0.73, "Vzz_axis": "at 61° to its shortest bond (to Se)"}, "Pd": {"Vzz_1e21_V_per_m2": null}, "Se1": {"Vzz_1e21_V_per_m2": 1.02, "asymmetry": 0.62}, "Se2": {"Vzz_1e21_V_per_m2": -9.3, "asymmetry": 0.22}, "Se3": {"Vzz_1e21_V_per_m2": 8.15, "asymmetry": 0.21}}}, "ground_state": {"method": "r²SCAN+rVV10", "program": "dft", "energy_above_hull_meV_per_atom": 67, "magnetic_order": "antiferromagnetic"}, "notes_on_the_results": {"notes": ["In 10²¹ V/m², Vzz comes out as +2.02 (asymmetry 0.85) at Pd. That isn't given as a value, since it's what is left of large parts that cancel, on which our codes have disagreed.", "At Se1, Se2 and Se3, a coarser mesh of k-points may change the gradient by up to a quarter, or by 0.04 × 10²¹ V/m² where it is small.", "Where the asymmetry is near 1, Vzz's sign and axis say little.", "The remaining notes are on the crystal's structure and ground state.", "In its magnetic order, a distortion strains the crystal by up to 0.6% and shifts atoms by up to 0.02 Å, which is averaged out in the structure that is given."]}, "run_times": {"this_property": ["r²SCAN+rVV10 single point with electric field gradients (18 atoms, 486 k-points, spin-polarised): 11 min on 16 vCPUs (Intel Xeon).", "r²SCAN+rVV10 single point with electric field gradients on a coarser k-mesh as a check (18 atoms, 270 k-points, spin-polarised): 5.7 min on 16 vCPUs (Intel Xeon).", "Together these used 4.3 vCPU-hours."]}}